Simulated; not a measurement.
{"formula": "Sr4Ta3VO12", "space_group": "Im-3m", "property": "relaxed structure and formation energy", "method": {"name": "r²SCAN+U (U = 1 eV on V)", "program": "dft", "known_error": "On oxides and halides with a U in our tests, it missed measured formation enthalpies by 0.03 eV per atom and volumes by 1% on average. Its competing phases and elements may have used any of our builds. Put on one zero, their energies agreed within 0.13 meV per atom in nine of ten, but about one magnetic run in fifty ended in another state."}, "notes": ["A learned potential took the relaxation's first steps, and DFT finished it. No distortion of lower symmetry was looked for, except any that an order of spins or orbitals brings, so the crystal may be unstable against one.", "The values with spin–orbit coupling rest on a further run, with no atom moved and the spins started along c. All the others leave it out.", "The hull is built from a list of measured and predicted phases of these elements, in the same method. Most of those were relaxed by a learned potential and then loosely by DFT, which in a few left the potential's cell as it was.", "The energies of the metals with a U, and of O₂, F₂ and Cl₂, each have a shift that is fitted to measured formation enthalpies.", "The states at the Fermi level are averaged over about 0.1 eV.", "A label such as O1 counts that element's sites, in the structure's order.", "The formation energy is relative to fcc Sr (ferromagnetic in r²SCAN, unlike the real metal; the moments lower that metal by about 8 meV per Sr atom), bcc Ta, V's fitted energy and O₂'s fitted energy.", "Our list of phases has no other structure of this formula, so none was compared.", "r²SCAN+U can choose the wrong magnetic order, or give one to a crystal that really has none."], "caution": "Some of these results are doubtful; see the notes after them.", "values": {"formation_energy_eV_per_atom": -3.251, "energy_above_hull_meV_per_atom": 35, "band_gap_eV": 0.0, "states_at_fermi_level_per_eV_per_atom": 0.13, "unenhanced_sommerfeld_coefficient_mJ_per_K2_per_mol_of_atoms": 0.3, "density_g_per_cm3": 7.29, "volume_Å3_per_atom": 12.95, "magnetic_order": "ferromagnetic", "kind_of_order_is_decided_in_this_method": true, "net_moment_μB_per_formula_unit": 2.0, "formation_energy_with_spin_orbit_eV_per_atom": -3.25, "band_gap_with_spin_orbit_eV": 0.0, "states_at_fermi_level_with_spin_orbit_per_eV_per_atom": 0.13, "dimensions_of_bonding": 3, "is_polar": false, "nearest_neighbours_Å": {"Ta–O": 1.96, "V–O": 2.06, "Sr–O": 2.84}, "neighbours": {"Sr": "12 O at 2.84 Å [SrO₁₂ cuboctahedron]", "Ta": "6 O (2 at 1.96 and 4 at 2.01 Å) [TaO₆ octahedron]", "V": "6 O at 2.06 Å [VO₆ octahedron]", "O1": "2 Ta at 2.01 Å (180° apart) and 4 Sr at 2.84 Å", "O2": "1 Ta at 1.96 Å, 1 V at 2.06 Å (Ta–O–V 180°) and 4 Sr at 2.84 Å"}, "shortest_distances_of_other_pairs_Å": {"Sr–Ta": 3.48, "Sr–V": 3.48}, "lowest_mixture_of_other_formulas": [{"formula": "Sr3Ta2VO9", "space_group": "P-3m1", "share_of_atoms": 0.75, "formation_energy_eV_per_atom": -3.286, "structure_is_from": "Alexandria"}, {"formula": "Sr5Ta4O15", "space_group": "P-3c1", "share_of_atoms": 0.24, "formation_energy_eV_per_atom": -3.421, "structure_is_from": "the Materials Project"}, {"formula": "Ta", "space_group": "P-42_1m", "share_of_atoms": 0.01, "formation_energy_eV_per_atom": -0.01, "lies_below_the_elements_reference": true, "structure_is_from": "the Materials Project"}], "energy_above_that_mixture_meV_per_atom": 35}, "structure": {"cell": {"a": 8.031}, "sites": [["Sr", "8c", 0.25, 0.25, 0.25], ["Ta", "6b", 0, 0.5, 0.5], ["V", "2a", 0, 0, 0], ["O", "12d", 0.25, 0, 0.5], ["O", "12e", 0.2564, 0, 0]], "relaxed_in": "r²SCAN+U (U = 1 eV on V)", "before_relaxation": {"source": "a calculated one from the Alexandria database", "space_group": "Im-3m", "cell": {"a": 8.117}, "sites": [["Sr", "8c", 0.25, 0.25, 0.25], ["Ta", "6b", 0, 0.5, 0.5], ["V", "2a", 0, 0, 0], ["O", "12d", 0.25, 0, 0.5], ["O", "12e", 0.2573, 0, 0]]}}, "notes_on_the_results": {"notes": ["Through its 12 O, Sr shares faces with 6 Sr, 6 Ta and 2 V, and corners with 12 Sr. Through its 6 O, Ta shares faces with 8 Sr, and corners with 4 Ta (Ta–O–Ta 180°) and 2 V. Through its 6 O, V shares faces with 8 Sr, and corners with 6 Ta.", "Occupations of the d shells' natural orbitals, out of 1 for each spin, with U = 1 eV on V: V, majority 0.89 × 3, 0.18 × 2 and minority 0.16 × 2, 0.07 × 3.", "The electrons with a U may settle in several states, and this is the lowest that a search found in this cell.", "The crystal comes out as a metal with its U, which suits insulators: a U favours moments, and an order of charges or orbitals that would open a gap can be missed."]}, "run_times": {"relaxation_and_ground_state": ["The learned potential PET-OMat, first guess at the structure, which DFT may not use (20 atoms): 11 s on 4 vCPUs (AMD EPYC).", "r²SCAN+U single point, 12 runs (20 atoms): from 10 s (5×5×5 k-mesh, light settings) to 23 s (5×5×5 k-mesh, spin-polarised, light settings) on 4 vCPUs (AMD EPYC), summing to 3.5 min.", "r²SCAN+U single point, 9 runs (spin-polarised): from 7 s (20 atoms, 5×5×5 k-mesh, light settings) to 4.5 min (80 atoms, 128 k-points) on 16 vCPUs, summing to 7.3 min.", "r²SCAN+U search for the lowest filling of the orbitals, 2 runs (20 atoms, spin-polarised, light settings): 10 s (3×3×3 k-mesh) and 13 s (16 k-points) on 4 vCPUs (AMD EPYC).", "r²SCAN+U relaxation, 4 runs (spin-polarised): from 16 s (20 atoms, 6×6×6 k-mesh, 4 steps) to 3.0 min (80 atoms, 48 k-points, 5 steps) on 16 vCPUs (AMD EPYC), summing to 4.0 min.", "r²SCAN+U single point with band energies, 2 runs (20 atoms, 7×7×7 k-mesh, spin-polarised): 18 s (bands at 21 k-points) and 36 s (bands at 84 k-points) on 16 vCPUs (AMD EPYC).", "r²SCAN+U single point with density of states (20 atoms, 5×5×5 k-mesh, 10×10×10 k-mesh for the density of states, spin-polarised): 23 s on 16 vCPUs (AMD EPYC).", "r²SCAN+U+SOC single point with density of states (20 atoms, 5×5×5 k-mesh, 10×10×10 k-mesh for the density of states): 1.9 min on 16 vCPUs (AMD EPYC).", "Together these used 4.2 vCPU-hours."]}}